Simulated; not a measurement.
{"formula": "YZn6Ga6", "space_group": "Immm", "property": "orbital make-up of the electronic states", "method": {"name": "r²SCAN, with Löwdin's projections of the states", "program": "our DFT code", "known_error": "In our tests on 61 crystals, our DFT code and VASP agreed within 0.05 eV on a centre and 1 point on a share nine times in ten, but another choice of orbitals often changes a share by 10 to 60% of itself, and typically moves a centre by 0.1 eV, or by 0.3 for an early metal's d and 0.7 for a metal's p."}, "notes": ["Our DFT code projects the states on free atoms' orbitals, made orthogonal by Löwdin's method, and our own script averages over energy, so counts and shares are approximate.", "A shell's centre is the mean energy of the middle 80% of its filled states, over all its element's atoms, and its marks are the means around their 10% and 90% points. Its count includes its share of the bonds, so a formally empty shell has one too.", "In our tests against measurement (in arXiv:1505.05245 and arXiv:2007.11150), r²SCAN put the d states of Zn and Cd 1.6 to 3.2 eV too high.", "Energies are from the Fermi level, and states are counted down to −17 eV. A shell may have gaps between its marks, so its centre is a mean and needn't be a level. Weight in a distant band can pull a mark far out, and the centre too.", "Densities of states are of both spins, and are converged to about 5%, except beside narrow peaks and in dips. Those at the Fermi level are averaged over about 0.1 eV, so beside a steep edge they take in its tail.", "The rest of the states lies in shells that aren't named, such as most elements' outer s, or in no orbital, as between the atoms. Most metals' empty p shells aren't projected on, so their neighbours' counts and shares take in part of that weight.", "The d shell of Y is wide enough to take in part of the neighbours' states, so its weight in the filled states and at the Fermi level can be too high."], "values": {"filled_shells": {"Y 4d": {"electrons_per_atom": 2.5, "centre_eV": -2.86, "lower_mark_eV": -7.5, "upper_mark_eV": -0.6}, "Zn 3d": {"electrons_per_atom": 9.9, "centre_eV": -8.21, "lower_mark_eV": -8.8, "upper_mark_eV": -7.8}, "Ga 4s": {"electrons_per_atom": 1.4, "centre_eV": -6.46, "lower_mark_eV": -10.3, "upper_mark_eV": -1.6}, "Ga 4p": {"electrons_per_atom": 2.6, "centre_eV": -4.09, "lower_mark_eV": -8.9, "upper_mark_eV": -0.9}}, "states_at_the_fermi_level_per_eV_per_atom": 0.26, "mean_states_per_eV_per_atom_in_ranges_from_the_fermi_level": {"−1.5 to 0 eV": 0.27, "−0.3 to 0 eV": 0.25, "0 to 0.3 eV": 0.29, "0 to 1.5 eV": 0.38}, "shares_at_the_fermi_level_percent": {"Ga 4p": 41, "Ga 4s": 18, "Y 4d": 12, "Zn 3d": 2, "the rest": 26}, "states_at_the_fermi_level_per_eV_per_atom_of_its_element": {"Y 4d": 0.41, "Zn 3d": 0.011, "Ga 4s": 0.1, "Ga 4p": 0.23}}, "structure": {"cell": {"a": 5.615, "b": 8.673, "c": 8.883}, "sites": [["Y", "2a", 0, 0, 0], ["Zn", "4h", 0, 0.2643, 0.5], ["Zn", "8k", 0.25, 0.25, 0.25], ["Ga", "4g", 0, 0.3534, 0], ["Ga", "4i", 0, 0, 0.3484], ["Ga", "4j", 0.5, 0, 0.1811]], "relaxed_in": "r²SCAN", "starting_structure": "a calculated one from the Alexandria database"}, "ground_state": {"method": "r²SCAN", "program": "our DFT code", "energy_above_hull_meV_per_atom": 91, "magnetic_order": "none"}, "notes_on_the_results": {"notes": ["Within 1.5 eV of the Fermi level the density of states, per eV and atom and averaged over about 0.1 eV, is highest (0.46) at +0.95 eV. Within 1.5 eV of the Fermi level it is lowest (0.24) at the lower end of that range."]}, "run_times": {"this_property": ["Our DFT code, r²SCAN single point with density of states (13 atoms, 8×8×8 k-mesh, 14×14×14 k-mesh for the density of states): 71 s on 16 vCPUs (Intel Xeon)."]}}